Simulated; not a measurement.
{"formula": "TlTiVCl6", "space_group": "C2/c", "property": "relaxed structure and formation energy", "method": {"name": "r²SCAN+U+rVV10 (U = 1.4 eV on Ti and 1 eV on V)", "program": "our DFT code", "known_error": "On oxides and halides with a U in our tests, it missed measured formation enthalpies by 0.03 eV per atom and volumes by 2% on average. Its competing phases and elements may have used any of our builds. Put on one zero, their energies agreed within 0.13 meV per atom in nine of ten, but about one magnetic run in fifty ended in another state."}, "notes": ["A learned potential took the relaxation's first steps, and DFT finished it. No distortion of lower symmetry was looked for, except any that an order of spins or orbitals brings, so the crystal may be unstable against one.", "The values with spin–orbit coupling rest on a further run, with no atom moved and the spins started along c. All the others leave it out. In our tests on six compounds, our DFT code and VASP differed by 0.01 eV per atom on average in the coupling's effect on the formation energy.", "The hull is built from a list of measured and predicted phases of these elements, in the same method. Most of those were relaxed by a learned potential and then loosely by DFT, which in a few left the potential's cell as it was.", "The energies of the metals with a U, and of O₂, F₂ and Cl₂, each have a shift that is fitted to measured formation enthalpies.", "A label such as Cl1 counts that element's sites, in the structure's order.", "The crystal's structure is within 0.1 Å of space group P-31c.", "The formation energy is relative to hcp Tl, Ti's fitted energy, V's fitted energy and Cl₂'s fitted energy.", "Our list of phases has no other structure of this formula, so none was compared.", "Its gap is called direct or indirect in the zone of the magnetic cell, which is twice as large as the crystal's primitive cell and folds its bands.", "In our tests on five chlorides and bromides, the gap in r²SCAN with a U was up to 1.5 eV too narrow.", "r²SCAN+U+rVV10 can choose the wrong magnetic order, or give one to a crystal that really has none.", "With a U, an order of the d orbitals can distort a crystal far more than it really does."], "caution": "Some of these results are doubtful; see the notes after them.", "structure": {"cell": {"a": 6.391, "b": 11.062, "c": 13.928, "beta": 90.04}, "sites": [["Tl", "4a", 0, 0, 0], ["Ti", "4e", 0, 0.3342, 0.25], ["V", "4e", 0, 0.6686, 0.25], ["Cl", "8f", 0.1322, 0.4985, 0.35], ["Cl", "8f", 0.1786, 0.1865, 0.3497], ["Cl", "8f", 0.188, 0.1831, 0.8517]], "relaxed_in": "r²SCAN+U+rVV10 (U = 1.4 eV on Ti and 1 eV on V)", "before_relaxation": {"source": "a calculated one from the Alexandria database", "space_group": "P-31c", "cell": {"a": 6.38, "c": 14.5}, "sites": [["Tl", "2b", 0, 0, 0], ["Ti", "2c", "1/3", "2/3", 0.25], ["V", "2d", "2/3", "1/3", 0.25], ["Cl", "12i", 0.0005, 0.3688, 0.1537]]}}, "values": {"formation_energy_eV_per_atom": -1.632, "energy_above_hull_meV_per_atom": 28, "band_gap_eV": 1.23, "gap_is_direct": false, "least_direct_gap_eV": 1.27, "density_g_per_cm3": 3.48, "volume_Å3_per_atom": 27.35, "magnetic_order": "antiferromagnetic", "kind_of_order_is_decided_in_this_method": true, "net_moment_μB_per_formula_unit": 0.0, "formation_energy_with_spin_orbit_eV_per_atom": -1.611, "band_gap_with_spin_orbit_eV": 1.22, "dimensions_of_bonding": 3, "is_polar": false, "nearest_neighbours_Å": {"Ti–Cl": 2.43, "V–Cl": 2.48, "Tl–Cl": 3.13}, "neighbours": {"Tl": "6 Cl (2 at 3.13, 2 at 3.14 and 2 at 3.15 Å) [TlCl₆ octahedron, angles 80 to 100°]", "Ti": "6 Cl (2 at 2.43, 2 at 2.44 and 2 at 2.45 Å) [TiCl₆ octahedron, angles 84 to 96°]", "V": "6 Cl (2 at 2.48 and 4 at 2.49 Å) [VCl₆ octahedron, angles 82 to 97°]", "Cl1": "1 Ti at 2.44 Å, 1 V at 2.49 Å (Ti–Cl–V 97°) and 1 Tl at 3.14 Å", "Cl2": "1 Ti at 2.43 Å, 1 V at 2.49 Å (Ti–Cl–V 97°) and 1 Tl at 3.15 Å", "Cl3": "1 Ti at 2.45 Å, 1 V at 2.48 Å (Ti–Cl–V 97°) and 1 Tl at 3.13 Å"}, "shortest_distances_of_other_pairs_Å": {"Ti–V": 3.68}, "lowest_mixture_of_other_formulas": [{"formula": "Tl3Ti2Cl9", "space_group": "Cmc2_1", "share_of_atoms": 0.518, "formation_energy_eV_per_atom": -1.616, "structure_is_by_analogy": true}, {"formula": "VCl2", "space_group": "P-3m1", "share_of_atoms": 0.333, "formation_energy_eV_per_atom": -1.623, "structure_is_from": "the Materials Project"}, {"formula": "TiCl3", "space_group": "P-1", "share_of_atoms": 0.148, "formation_energy_eV_per_atom": -1.898, "structure_is_from": "the Materials Project"}], "energy_above_that_mixture_meV_per_atom": 28}, "notes_on_the_results": {"notes": ["The crystal's relaxation began in space group P-31c with 18 atoms in the primitive cell, and didn't keep that symmetry.", "Through its 6 Cl, Tl shares corners with 6 Ti and 6 V. Through its 6 Cl, Ti shares edges with 3 V, and corners with 6 Tl. Through its 6 Cl, V shares edges with 3 Ti, and corners with 6 Tl.", "Occupations of the d shells' natural orbitals, out of 1 for each spin, with U = 1.4 eV on Ti and 1 eV on V: Ti, majority 0.99, 0.27, 0.24, 0.11 × 2 and minority 0.22 × 2, 0.09, 0.08, 0.06; V, majority 0.99, 0.98 × 2, 0.16 × 2 and minority 0.13 × 2, 0.04, 0.03 × 2.", "The electrons with a U may settle in several states, and this is the lowest that a search found in this cell. The orbitals with a U have less symmetry than the starting structure, and the atoms were free to follow."]}, "run_times": {"relaxation_and_ground_state": ["The learned potential PET-OMat, first guess at the structure, which DFT may not use (18 atoms): 10 s on 4 vCPUs (Intel Xeon).", "Our DFT code, r²SCAN+U+rVV10 single point, 10 runs (18 atoms): from 22 s (16 k-points, spin-polarised, light settings) to 44 s (18 k-points, spin-polarised, light settings) on 4 vCPUs (Intel Xeon), summing to 5.5 min.", "Our DFT code, r²SCAN+U+rVV10 single point, 19 runs (spin-polarised): from 6 s (18 atoms, 24 k-points) to 30 s (36 atoms, 12 k-points, light settings) on 16 vCPUs, summing to 5.1 min.", "Our DFT code, r²SCAN+U+rVV10 search for the lowest filling of the orbitals, 2 runs (18 atoms, 9 k-points, spin-polarised, light settings): 14 to 17 min each on 4 vCPUs (Intel Xeon).", "Our DFT code, r²SCAN+U+rVV10 search for the lowest filling of the orbitals (36 atoms, 4 k-points, spin-polarised, light settings): 14 s on 16 vCPUs (AMD EPYC).", "Our DFT code, r²SCAN+U+rVV10 relaxation, 6 runs (spin-polarised): from 12 s (18 atoms, 24 k-points, 2 steps) to 1.8 min (18 atoms, 24 k-points, 9 steps) on 16 vCPUs, summing to 4.7 min.", "Our DFT code, r²SCAN+U+rVV10 single point with band energies, 4 runs (36 atoms, spin-polarised): from 16 s (12 k-points, bands at 11 k-points) to 2.0 min (48 k-points, bands at 47 k-points) on 16 vCPUs, summing to 4.7 min.", "Our DFT code, r²SCAN+U+rVV10+SOC single point with band energies (36 atoms, 12 k-points, bands at 11 k-points): 51 s on 16 vCPUs (AMD EPYC).", "Together these used 6.6 vCPU-hours."]}}